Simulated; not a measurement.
{"formula": "Ce2SiS5", "space_group": "P2_1/c", "property": "magnetic ordering temperature, exchange couplings and magnons", "method": {"name": "r²SCAN fit to collinear orders' energies, with a classical Monte Carlo", "program": "The DFT code and UppASD 6.0.2", "known_error": "Our tests had too few crystals with such spins to give its error."}, "notes": ["These values belong to the calculated collinear order, which may well not be the real one, and another order would have others.", "The Curie–Weiss temperature is much rougher than an ordering temperature, and can have the wrong sign where couplings compete.", "With the same couplings, quantum spins S would have mean-field and Curie–Weiss temperatures (S + 1)/S times as large as these classical ones.", "An element's sites are numbered as they come in the structure.", "The remaining notes are on the crystal's structure and ground state.", "r²SCAN leaves the 4f electron of trivalent Ce at the Fermi level, which can make an insulator a metal. A partly filled 4f shell has several states in r²SCAN, and a calculation can end in one that is up to 0.1 eV per atom above the lowest.", "Beside the open 4f shell of trivalent Ce, Eu or Yb, the gap in r²SCAN usually opens at the 4f levels, and was 4 to 8 times too narrow in our tests on five oxides.", "r²SCAN can choose the wrong magnetic order, or give one to a crystal that really has none."], "caution": "Some of these results are doubtful; see the notes after them.", "values": {"curie_temperature_K": null}, "structure": {"cell": {"a": 7.574, "b": 12.602, "c": 7.874, "beta": 101.55}, "sites": [["Ce", "4e", 0.1657, 0.166, 0.1331], ["Ce", "4e", 0.2389, 0.5942, 0.0449], ["Si", "4e", 0.3295, 0.6166, 0.5966], ["S", "4e", 0.128, 0.7026, 0.6961], ["S", "4e", 0.1372, 0.1204, 0.497], ["S", "4e", 0.1745, 0.5304, 0.3871], ["S", "4e", 0.4205, 0.4979, 0.7816], ["S", "4e", 0.474, 0.2264, 0.9464]], "relaxed_in": "r²SCAN", "starting_structure": "a measured one from the Crystallography Open Database"}, "ground_state": {"method": "r²SCAN", "program": "dft", "energy_above_hull_meV_per_atom": 0, "magnetic_order": "ferrimagnetic", "kind_of_order_is_decided_in_this_method": false}, "notes_on_the_results": {"notes": ["The fit is too poor for any of the figures below to be given as a value. Such a misfit comes from couplings of more than two spins, from orbitals that are filled differently in different orders, or from longer couplings than could be fitted.", "The couplings are from the energies of collinear orders, with the relaxed crystal held. 57 runs were made, in cells of up to 64 atoms, of which 16 are left out, for moments that changed their sizes or directions. The k-meshes have 16 to 36 points.", "They are fitted to E = −Σ J e·e over pairs of unit vectors, so a positive J favours parallel spins. There are 7 couplings, out to 4.8 Å, which take in those of longer bonds. Of the couplings, 2 are too small to tell from none, and taken as none. The fit misses the energies by 0.25 meV per spin, where those energies span 1.7 meV per spin. The spins are Ce1 1.0 and Ce2 1.0 μB, by the orders' net moments. Spin–orbit coupling is left out, and the functional describes the f moments of Ce badly, so what follows may be far from the truth.", "The chief couplings in meV, each with the first atom's number of such neighbours and how their spins lie: Ce2–Ce2 −0.75 (1 at 4.27 Å, half opposed); Ce1–Ce2 +0.52 (1 at 4.33 Å, 25% opposed), +0.21 (1 at 4.44 Å, 25% opposed), +0.23 (1 at 4.57 Å, 75% opposed), +0.29 (1 at 4.80 Å, 25% opposed).", "All of one atom's couplings add up to: Ce1 +0.40, Ce2 +0.40 meV. In such a sum each counts as positive where it favours this order. In the model, parallel spins lie 0.24 meV per spin below this order, with the structure held.", "Cooled in UppASD, the model ends in a spiral or canted state, 0.43 meV per spin below this order. That gain is 68.2% of the cooled state's energy. In that state the Ce2–Ce2 pairs at 4.27 Å that are parallel in this order have a mean cosine of −0.85, and the Ce1–Ce2 pairs at 4.33 Å that are opposed in this order have a mean cosine of +1.00. The gain is under twice what the fit misses its own energies by, so it doesn't show which state is really lower.", "In a classical Monte Carlo (UppASD) the cooled state orders at 1.8 K, against 5.1 K in mean field. That state isn't the collinear order that was calculated. The Curie–Weiss temperature is +3.4 K for these classical spins. In a ferrimagnet the Curie–Weiss temperature describes only the susceptibility far above the transition, and says little about the transition itself.", "The remaining notes are on the crystal's structure and ground state.", "Learned potentials relaxed some other structures of this formula and put them higher, and DFT didn't calculate them, so one may still be lower.", "The magnetic order is undecided, since the lowest states are too close to rank with confidence."]}, "run_times": {"this_property": ["r²SCAN single point, 43 runs (spin-polarised): from 12 min (32 atoms, 36 k-points) to 99 min (64 atoms, 16 k-points) on 16 vCPUs (AMD EPYC), summing to 31 h.", "r²SCAN single point, 14 runs (64 atoms, 16 k-points, spin-polarised): 40 min to 2.7 h each on 32 vCPUs (AMD EPYC), summing to 19 h.", "r²SCAN single point, with its SCF unconverged, 20 runs (spin-polarised): from 9.2 min to 96 min (both of those: 32 atoms, 36 k-points) on 16 vCPUs (AMD EPYC), summing to 7.2 h.", "UppASD, classical Heisenberg Monte Carlo temperature scan with the model's ground state (8 spins and 18 couplings per cell, supercells of some thousands of spins): 27 s on 16 vCPUs (AMD EPYC).", "Together these used 1236 vCPU-hours."]}}